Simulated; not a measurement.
{"material": "Ag(001) on Mo₂N(101) (anti-anatase structure)", "family": "metal films on conducting carbides and nitrides", "design": {"metal": "Ag(001)", "substrate": "Mo2N(101)"}, "interface": "Ag(001) on Mo₂N(101) (anti-anatase structure)", "metal_structure": "fcc", "model": "A clean film on a clean face, at 0 K. It is strained to a common cell with at least six of its atoms to a layer, and never to a smaller one or a multiple of that, even where the two lattices match, so it usually meets the face at many different sites. The work of adhesion is the work to part them, or twice the metal's surface energy if that is less. The contact angle follows from it by the Young–Dupré equation.", "method": "r²SCAN+rVV10 with PAW at 450 eV, in the DFT code. The learned potential PET-MAD searched for the face's reconstruction and the film's placing, and DFT relaxed the lowest that it found, with the ceramic's lower half held and the film's outer layers rigid. There is no dipole correction. Each material's crystal and surface energy, and an insulator's band edges, were calculated once beforehand, and aren't among this design's timed runs.", "check_against_measurements": {"summary": "The work of adhesion was compared with published wetting, mostly read at second hand (Samsonov 1980, Xiao 1996, Nicholas 1998, Frage 2002, and others). Nearly all is of liquid drops, whose works were divided by 0.78, the median ratio of the liquids' measured tensions to the calculated surface energies. Only six pairs on these crystals were scored, too few for a verdict. Changes between Ag, Cu, Co and Ni on TiN were 0.89 J/m² off, against 1.68 for predicting none. The one change of substrate was 2.7 J/m² off, against a single doubtful angle for Co on ZrN, so the least change is supported only for a change of metal. On TiN and TiC, Ag, Cu, Co and Sn came out 0.5 to 1.2 J/m² too high. Pairs that reacted in the laboratory or were disputed were left out, though some are allowed here, such as Co on TiC. The angle was not scored, and the height is unchecked. Those six are all on the rock salt structure. Two that were found later, Cu on Mo₂C and Ag on Ti₂SnC, were missed by 0.1 and 0.2 J/m². The second was calculated to wet fully, so its value is just twice silver's surface energy. The other structures are unchecked, as are films of Sb, Bi and compounds.", "properties": {"work of adhesion": {"bar": "missed, with an error in a change of 1.30 J/m² where at most 0.45 was allowed, on 4 independent changes where 8 were needed", "least_change_taken_as_resolved": "1.5 J/m²"}}}, "work_of_adhesion_J_per_m2": 2.01, "work_to_part_J_per_m2": 2.01, "work_to_part_before_sides_relax_J_per_m2": 2.13, "work_to_part_by_PET_MAD_J_per_m2": 1.53, "given_back_as_sides_relax_J_per_m2": {"film": 0.05, "ceramic": 0.07}, "contact_angle_degrees": 56, "metal_surface_energy_J_per_m2": 1.29, "ceramic_surface_energy_mean_of_both_faces_J_per_m2": 2.63, "first_layer_above_highest_ceramic_atom_angstrom": 2.03, "first_layer_to_nearest_ceramic_atom": {"Ag–Mo": {"least_angstrom": 2.67, "mean_angstrom": 2.87, "film_atoms": 9, "film_atoms_near_the_least": 7, "near_means_within_angstrom": 0.35}, "Ag–N": {"least_angstrom": 2.23, "mean_angstrom": 2.81, "film_atoms": 9, "film_atoms_near_the_least": 4, "near_means_within_angstrom": 0.35}}, "in_the_top_angstrom_of_a_cell_of_the_bare_face": "1 N and 1 Mo", "area_angstrom2": 76.2, "film_principal_strains": [0.0379, -0.0173], "angle_as_laid_between_film_shortest_in_plane_bond_and_face_shortest_repeat_degrees": 0.0, "k_mesh": [3, 3, 1], "crystals": ["Mo₂N is indexed in I41/amd, with a = 4.248 Å, c = 7.903 Å, as DFT relaxed it. It started from the Crystallography Open Database's entry 1541975, which PET-MAD relaxed first."], "structure_relaxed_by_PET_MAD": {"cell_angstrom": [[-3.635, -7.678, 0.0], [8.11, -3.839, 0.0], [0.0, 0.0, 29.472]], "elements": ["Mo", "Mo", "Mo", "Mo", "N", "N", "N", "N", "N", "N", "N", "N", "Mo", "Mo", "Mo", "Mo", "Mo", "Mo", "Mo", "Mo", "Mo", "Mo", "Mo", "Mo", "Mo", "Mo", "Mo", "Mo", "N", "N", "N", "N", "N", "N", "N", "N", "Mo", "Mo", "Mo", "Mo", "Mo", "Mo", "Mo", "Mo", "Mo", "Mo", "Mo", "Mo", "Mo", "Mo", "Mo", "Mo", "N", "N", "N", "N", "N", "N", "N", "N", "Mo", "Mo", "Mo", "Mo", "Mo", "Mo", "Mo", "Mo", "Mo", "Mo", "Mo", "Mo", "Ag", "Ag", "Ag", "Ag", "Ag", "Ag", "Ag", "Ag", "Ag", "Ag", "Ag", "Ag", "Ag", "Ag", "Ag", "Ag", "Ag", "Ag", "Ag", "Ag", "Ag", "Ag", "Ag", "Ag", "Ag", "Ag", "Ag", "Ag", "Ag", "Ag", "Ag", "Ag", "Ag", "Ag", "Ag", "Ag"], "positions_angstrom": [[0.931, -7.499, 5.693], [2.749, -3.659, 5.693], [5.895, -7.499, 5.693], [7.712, -3.659, 5.693], [1.841, -5.582, 5.5], [3.659, -1.743, 5.5], [6.805, -5.582, 5.5], [4.987, -9.421, 5.5], [-0.752, -6.705, 6.407], [1.065, -2.866, 6.407], [4.211, -6.705, 6.407], [6.029, -2.866, 6.407], [0.201, -4.809, 6.519], [2.019, -0.969, 6.519], [5.165, -4.809, 6.519], [3.347, -8.648, 6.519], [-2.34, -5.95, 7.386], [-0.522, -2.111, 7.386], [2.624, -5.95, 7.386], [4.441, -2.111, 7.386], [0.314, -7.211, 8.244], [2.132, -3.372, 8.244], [5.278, -7.211, 8.244], [7.096, -3.372, 8.244], [-0.308, -4.564, 9.161], [1.509, -0.724, 9.161], [4.655, -4.564, 9.161], [2.838, -8.403, 9.161], [-1.33, -6.432, 9.241], [0.487, -2.593, 9.241], [3.633, -6.432, 9.241], [5.451, -2.593, 9.241], [1.153, -7.596, 10.17], [2.971, -3.756, 10.17], [6.117, -7.596, 10.17], [7.934, -3.756, 10.17], [1.974, -5.634, 10.222], [3.792, -1.795, 10.222], [6.938, -5.634, 10.222], [5.12, -9.474, 10.222], [-0.563, -6.78, 11.186], [1.267, -2.942, 11.159], [4.436, -6.801, 11.189], [6.267, -2.971, 11.196], [-0.965, -4.252, 12.048], [0.845, -0.43, 12.034], [4.046, -4.248, 11.971], [2.204, -8.11, 11.99], [1.385, -5.339, 12.823], [3.152, -1.47, 12.896], [6.384, -5.388, 13.064], [4.541, -9.194, 12.999], [0.473, -7.304, 12.884], [2.318, -3.462, 12.863], [5.468, -7.311, 12.97], [7.331, -3.496, 13.012], [-0.458, -4.989, 15.544], [1.056, -1.568, 15.671], [3.581, -5.471, 15.753], [1.923, -9.294, 15.677], [-0.977, -6.38, 14.054], [0.765, -2.671, 13.961], [3.796, -6.571, 13.948], [5.718, -2.794, 14.004], [1.454, -7.742, 14.599], [3.314, -3.871, 14.569], [-1.832, -3.846, 14.818], [-3.352, -7.678, 14.769], [1.429, -5.425, 15.529], [3.009, -1.595, 15.546], [5.55, -5.306, 15.545], [3.909, -9.051, 15.512], [2.832, -6.324, 17.856], [0.013, -4.953, 17.924], [5.494, -7.556, 17.682], [3.949, -3.658, 17.731], [1.289, -2.446, 17.817], [6.771, -4.975, 17.931], [1.585, -8.827, 17.837], [-1.051, -7.52, 17.807], [4.442, -10.214, 17.911], [3.582, -8.209, 19.842], [0.881, -6.924, 19.855], [-1.845, -5.63, 19.923], [4.757, -5.625, 19.846], [2.055, -4.348, 19.839], [-0.661, -3.069, 19.893], [5.961, -3.067, 19.86], [3.284, -1.803, 19.84], [0.624, -0.547, 19.925], [2.817, -6.279, 21.935], [0.114, -4.999, 21.935], [5.521, -7.558, 21.935], [4.029, -3.719, 21.935], [1.326, -2.439, 21.935], [6.732, -4.999, 21.935], [1.606, -8.838, 21.935], [-1.098, -7.558, 21.935], [4.309, -10.118, 21.935], [3.563, -8.198, 23.972], [0.86, -6.918, 23.972], [-1.843, -5.639, 23.972], [4.775, -5.639, 23.972], [2.072, -4.359, 23.972], [-0.632, -3.079, 23.972], [5.987, -3.079, 23.972], [3.283, -1.8, 23.972], [0.58, -0.52, 23.972]]}, "structure_relaxed_by_DFT": {"cell_angstrom": [[-3.635, -7.678, 0.0], [8.11, -3.839, 0.0], [0.0, 0.0, 29.472]], "elements": ["Mo", "Mo", "Mo", "Mo", "N", "N", "N", "N", "N", "N", "N", "N", "Mo", "Mo", "Mo", "Mo", "Mo", "Mo", "Mo", "Mo", "Mo", "Mo", "Mo", "Mo", "Mo", "Mo", "Mo", "Mo", "N", "N", "N", "N", "N", "N", "N", "N", "Mo", "Mo", "Mo", "Mo", "Mo", "Mo", "Mo", "Mo", "Mo", "Mo", "Mo", "Mo", "Mo", "Mo", "Mo", "Mo", "N", "N", "N", "N", "N", "N", "N", "N", "Mo", "Mo", "Mo", "Mo", "Mo", "Mo", "Mo", "Mo", "Mo", "Mo", "Mo", "Mo", "Ag", "Ag", "Ag", "Ag", "Ag", "Ag", "Ag", "Ag", "Ag", "Ag", "Ag", "Ag", "Ag", "Ag", "Ag", "Ag", "Ag", "Ag", "Ag", "Ag", "Ag", "Ag", "Ag", "Ag", "Ag", "Ag", "Ag", "Ag", "Ag", "Ag", "Ag", "Ag", "Ag", "Ag", "Ag", "Ag"], "positions_angstrom": [[0.931, -7.499, 5.693], [2.749, -3.659, 5.693], [5.895, -7.499, 5.693], [7.712, -3.659, 5.693], [1.841, -5.582, 5.5], [3.659, -1.743, 5.5], [6.805, -5.582, 5.5], [4.987, -9.421, 5.5], [-0.752, -6.705, 6.407], [1.065, -2.866, 6.407], [4.211, -6.705, 6.407], [6.029, -2.866, 6.407], [0.201, -4.809, 6.519], [2.019, -0.969, 6.519], [5.165, -4.809, 6.519], [3.347, -8.648, 6.519], [-2.34, -5.95, 7.386], [-0.522, -2.111, 7.386], [2.624, -5.95, 7.386], [4.441, -2.111, 7.386], [0.314, -7.211, 8.244], [2.132, -3.372, 8.244], [5.278, -7.211, 8.244], [7.096, -3.372, 8.244], [-0.308, -4.564, 9.161], [1.509, -0.724, 9.161], [4.655, -4.564, 9.161], [2.838, -8.403, 9.161], [-1.33, -6.432, 9.241], [0.487, -2.593, 9.241], [3.633, -6.432, 9.241], [5.451, -2.593, 9.241], [1.153, -7.596, 10.17], [2.971, -3.756, 10.17], [6.117, -7.596, 10.17], [7.934, -3.756, 10.17], [1.974, -5.634, 10.222], [3.792, -1.795, 10.222], [6.938, -5.634, 10.222], [5.12, -9.474, 10.222], [-0.542, -6.796, 11.158], [1.287, -2.944, 11.14], [4.458, -6.787, 11.154], [6.291, -2.954, 11.179], [-0.957, -4.266, 11.996], [0.852, -0.432, 12.017], [4.051, -4.263, 11.964], [2.208, -8.107, 11.968], [1.339, -5.323, 12.802], [3.119, -1.474, 12.88], [6.406, -5.41, 13.038], [4.558, -9.172, 12.999], [0.444, -7.312, 12.89], [2.299, -3.486, 12.861], [5.49, -7.328, 12.951], [7.332, -3.515, 13.009], [-0.385, -4.916, 15.487], [1.118, -1.572, 15.626], [3.57, -5.518, 15.729], [1.882, -9.332, 15.629], [-0.978, -6.378, 14.052], [0.78, -2.704, 13.983], [3.789, -6.584, 13.876], [5.694, -2.824, 13.954], [1.467, -7.75, 14.578], [3.326, -3.882, 14.574], [-1.87, -3.832, 14.812], [-3.37, -7.662, 14.779], [1.454, -5.473, 15.538], [3.054, -1.652, 15.543], [5.522, -5.304, 15.506], [3.886, -9.098, 15.477], [2.826, -6.308, 17.838], [0.012, -4.925, 17.866], [5.462, -7.561, 17.584], [4.001, -3.649, 17.646], [1.324, -2.458, 17.759], [6.803, -5.003, 17.844], [1.574, -8.778, 17.762], [-1.042, -7.488, 17.691], [4.463, -10.254, 17.812], [3.597, -8.22, 19.748], [0.861, -6.904, 19.771], [-1.858, -5.624, 19.812], [4.78, -5.625, 19.748], [2.074, -4.333, 19.764], [-0.654, -3.063, 19.805], [5.973, -3.064, 19.748], [3.296, -1.789, 19.746], [0.647, -0.547, 19.822], [2.824, -6.273, 21.794], [0.12, -4.993, 21.794], [5.527, -7.553, 21.794], [4.035, -3.714, 21.794], [1.332, -2.434, 21.794], [6.738, -4.993, 21.794], [1.612, -8.833, 21.794], [-1.091, -7.553, 21.794], [4.315, -10.112, 21.794], [3.569, -8.193, 23.832], [0.866, -6.913, 23.832], [-1.837, -5.633, 23.832], [4.781, -5.633, 23.832], [2.078, -4.354, 23.832], [-0.626, -3.074, 23.832], [5.993, -3.074, 23.832], [3.29, -1.794, 23.832], [0.586, -0.514, 23.832]]}, "run_times": ["search of a film's placings with PET-MAD (108 atoms): 76 s on 16 vCPUs (AMD EPYC).", "r²SCAN+rVV10 relaxation of a slab, 5 runs (36 to 108 atoms): 48 to 261 s each on 16 vCPUs (AMD EPYC, Intel Xeon)."]}